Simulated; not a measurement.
{"formula": "Y4AuPSe2", "space_group": "P2/m", "property": "Bader charges", "method": {"name": "r²SCAN, with Bader's analysis of the density", "program": "our DFT code", "known_error": "In our tests on over 100 crystals, our DFT code's and VASP's mean charges of an element differed by 0.01 e in the median, and by about 0.3 e at most, in perchlorates, where our DFT code's match a calculation with all the electrons."}, "notes": ["A Bader charge is not an oxidation state: in a salt it's usually smaller, and in an alloy it also counts how the atoms share the space.", "Our own script averages the atoms' charges, and gives any maximum of the density on a bond between two like atoms of a non-metal or metalloid to those atoms.", "Electrons between the atoms, as in an electride, count as an atom's unless the density has a maximum there.", "The values leave out spin–orbit coupling."], "values": {"mean_charges_e": {"Y": 1.78, "Au": -2.01, "P": -2.04, "Se": -1.53}, "mean_basin_volumes_Å3": {"Y": 15.7, "Au": 35.1, "P": 31.5, "Se": 32.3}}, "structure": {"cell": {"a": 7.142, "b": 4.025, "c": 7.128, "beta": 108.63}, "sites": [["Y", "2m", 0.2357, 0, 0.7379], ["Y", "2n", 0.2423, 0.5, 0.2536], ["Au", "1a", 0, 0, 0], ["P", "1f", 0, 0.5, 0.5], ["Se", "1e", 0.5, 0.5, 0], ["Se", "1g", 0.5, 0, 0.5]], "relaxed_in": "r²SCAN", "starting_structure": "a calculated one from the Alexandria database"}, "ground_state": {"method": "r²SCAN", "program": "our DFT code", "energy_above_hull_meV_per_atom": 69, "magnetic_order": "none"}, "run_times": {"this_property": ["Our DFT code, r²SCAN single point with Bader charges (8 atoms, 420 k-points): 13 s on 16 vCPUs (AMD EPYC)."]}}